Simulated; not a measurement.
{"material": "amorphous Sb₂₇Ge₂₁As₁₄S₃₈", "nominal_atomic_percent": {"As": 14.0, "Ge": 21.0, "S": 38.0, "Sb": 27.0}, "how_its_cells_were_made": "A learned potential (a NEP) cooled 6 melts of about 100 atoms (starting temperature 1200 K) at 0.7 K/ps, under 0.3 GPa, and another, PET-MAD, annealed them. VASP, in r²SCAN+rVV10 without spin, then relaxed each glass's atoms and volume at 0 K. The melts were cooled under a load, which was chosen to bring six trial glasses near their measured densities. So fast a quench leaves more disorder than a real glass has, and the composition may really crystallise or unmix.", "cell": "Number 2 of 6. One cell's values scatter about the glass's.", "atoms_in_the_cell": {"As": 14, "Ge": 22, "S": 39, "Sb": 28}, "structure": {"method": "A learned potential's quench, last relaxed in r²SCAN+rVV10 by our DFT code.", "cubic_cell_side_angstrom": 13.946, "positions_angstrom": {"As": [[0.52, 7.05, 6.11], [0.98, 9.03, 7.52], [7.81, 5.23, 10.6], [8.39, 8.86, 8.65], [11.31, 13.53, 7.08], [2.44, 12.28, 6.91], [8.48, 3.45, 0.9], [6.85, 7.11, 9.43], [13.69, 0.16, 12.65], [1.78, 10.34, 5.56], [11.08, 6.73, 11.68], [0.79, 5.82, 10.23], [8.16, 5.92, 0.89], [11.03, 8.75, 0.6]], "Ge": [[11.45, 1.25, 12.93], [6.37, 3.22, 6.25], [9.49, 10.76, 1.15], [10.18, 11.37, 3.56], [3.5, 6.7, 13.94], [8.73, 6.54, 12.49], [10.44, 8.33, 9.92], [11.1, 1.71, 3.77], [1.14, 0.69, 3.1], [11.02, 0.92, 1.42], [6.5, 3.1, 2.4], [8.2, 13.02, 13.86], [10.33, 13.54, 4.84], [6.69, 3.32, 13.01], [3.83, 9.02, 5.68], [8.59, 2.27, 5.81], [12.72, 9.32, 2.22], [4.39, 11.45, 8.25], [10.44, 6.54, 1.54], [5.54, 13.84, 11.25], [7.2, 9.43, 3.86], [2.69, 4.8, 9.12]], "S": [[2.42, 13.34, 1.87], [10.99, 6.51, 3.73], [12.98, 2.43, 9.7], [11.78, 7.53, 8.18], [1.79, 3.58, 7.5], [7.6, 7.42, 4.56], [6.73, 0.89, 13.04], [7.59, 9.47, 1.65], [1.98, 5.05, 13.93], [12.61, 2.71, 5.13], [4.98, 10.08, 3.93], [8.13, 0.14, 5.16], [5.65, 1.01, 2.68], [4.16, 3.73, 10.4], [12.09, 10.19, 4.15], [2.53, 8.63, 13.22], [8.5, 10.75, 5.06], [5.25, 9.51, 7.32], [8.23, 8.75, 12.34], [6.98, 11.98, 11.03], [3.76, 6.54, 8.17], [12.16, 12.93, 1.66], [0.28, 2.37, 1.87], [13.7, 13.34, 4.3], [5.17, 6.58, 12.47], [0.36, 7.76, 2.51], [8.89, 0.33, 1.74], [5.13, 3.97, 0.82], [4.13, 12.61, 12.79], [2.36, 1.74, 4.66], [13.9, 9.35, 11.04], [5.77, 4.19, 4.27], [9.01, 5.5, 6.84], [9.46, 3.22, 3.97], [3.31, 10.31, 9.93], [0.16, 10.49, 0.76], [12.08, 5.14, 0.85], [10.13, 13.38, 12.39], [4.24, 7.28, 2.02]], "Sb": [[2.7, 2.21, 11.67], [12.37, 9.89, 7.51], [13.16, 5.59, 3.04], [13.91, 8.33, 13.31], [8.57, 12.75, 9.34], [9.49, 7.84, 6.3], [10.44, 2.08, 7.71], [5.64, 10.88, 0.25], [13.71, 5.07, 7.82], [4.93, 1.29, 7.47], [2.21, 11.88, 11.43], [3.44, 9.61, 1.73], [6.56, 5.86, 7.02], [3.11, 6.36, 5.78], [2.28, 0.23, 9.61], [9.73, 2.93, 11.84], [11.87, 10.57, 10.32], [8.3, 1.66, 9.62], [13.65, 0.8, 6.32], [13.4, 0.04, 10.03], [3.87, 1.31, 0.96], [3.95, 13.78, 5.16], [2.49, 3.62, 2.14], [12.14, 11.95, 13.34], [10.42, 4.86, 9.89], [5.78, 8.96, 11.84], [6.57, 12.85, 7.2], [0.14, 3.61, 11.61]]}}, "density": {"method": "The volume that VASP's r²SCAN+rVV10 gave after the learned potential's quench.", "known_error": "It was about 4% under the measured density in 32 chalcogenide glasses and films.", "g_per_cm3": 4.47}, "thermal_conductivity": {"method": "Calculated by the harmonic theory of Allen and Feldman, in r²SCAN+rVV10 without spin, by our plane-wave PAW DFT code. That relaxed the cell's atoms again at its volume, to 0.003 eV/Å, and found its force constants by perturbation theory, at 300 eV and Γ. They were interpolated to 4×4×4 wavevectors, with the long-ranged forces of the Born charges. A mode's diffusivity sums its couplings to the others by the heat flux, and we gave that sum's delta function a Gaussian's standard deviation of 0.49 meV, which is four spacings of the lower half of the modes. The modes have Bose–Einstein statistics, and the structure is frozen at every temperature. Anharmonicity, the long free paths of sound waves, any electrons' heat and a film's interfaces are left out.", "known_error": "It usually reads low, and it failed its check on changes. For about 35 chalcogenide glasses and films at room temperature, it gave a median of about 0.75 of the measured value, and 0.6 to 1.15 for eight in ten. Most bulk selenides read about 0.7, as did Ge₂Sb₂Te₅, the best-measured film, while one laboratory's films and two Te-rich glasses mostly read high. It followed the changes among bulk Ge–Ga–Se glasses, but among like tellurides it did worse than assuming none. Other temperatures are unchecked, and many such glasses soften or crystallise below 600 K.", "at_300_k_w_per_m_k": 0.172, "along_x_y_and_z_at_300_k_w_per_m_k": [0.18, 0.159, 0.176], "by_temperature_w_per_m_k": {"100 K": 0.148, "150 K": 0.161, "200 K": 0.167, "250 K": 0.17, "300 K": 0.172, "400 K": 0.174, "500 K": 0.174, "600 K": 0.175}}, "dielectric_response": {"method": "Perturbation theory in r²SCAN+rVV10 by our DFT code, on one shifted k-point, with the ions' part from the harmonic modes at Γ. One soft mode can dominate that part in a cell.", "known_error": "These weren't checked against measurements, and defect levels in a quenched cell's gap can inflate them. In 99 chalcogenide cells the electronic constant was a median 6% above that of a method in VASP, and the static one 9%. In this cell, the program warned that the k-points may be too few for this response.", "electronic_dielectric_constant": 11.6, "static_dielectric_constant": 19.2, "mean_born_charges_e": {"As": -0.7, "Ge": 2.13, "S": -2.24, "Sb": 1.79}}, "run_times": ["r²SCAN+rVV10 relaxation, perturbation theory with a field and Allen–Feldman sums in our DFT code (103 atoms): 779 s on 16 vCPUs (AMD EPYC)."]}